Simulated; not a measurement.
{"series": "SiF3* → SiF2* + F*, on the clean faces of conductors", "what_changes": "the face", "about": "These values are gathered from the members' own records, and the series may have further members that aren't given here. A pair of members is compared in the methods that have both. The methods disagree on it if two put it in opposite orders, each by more than any stated margin, and it's otherwise too close to tell if one is within that margin. Signs are counted likewise. A percentage is null where the mean size is within the margin. Agreement between methods doesn't show that they're right.", "quantities": [{"quantity": "the reaction's energy, in eV", "methods_and_checks": ["Plane-wave PAW DFT. rev-vdW-DF2 made the structures and vibrations, from starts that learned potentials proposed, and r²SCAN+rVV10, optB88-vdW and RPBE are single points on those structures. optB88-vdW is close kin to rev-vdW-DF2, so their agreement shows little, and RPBE has no dispersion, so it binds large fragments too weakly. A star marks what is adsorbed. Each fragment is alone in its cell on a clean face, where a film that grows is crowded and rough. Energies are electronic, with no zero-point energy unless they say so. Against 9 binding energies of H, O and small molecules on Ru, Rh and Ir, derived from measurements, the mean absolute error was 0.33 eV (29% of the mean size) in rev-vdW-DF2, 0.49 (43%) in r²SCAN+rVV10, 0.33 (29%) in optB88-vdW and 0.29 (25%) in RPBE. In rev-vdW-DF2, all of them were too strong. RPBE's error is mostly that of NH₃ and two alkanes, which it binds too weakly or not at all. In rev-vdW-DF2, 7 differences between them of over 0.2 eV (0.61 on average) were 25% off, and 100% had the right sign. So rev-vdW-DF2 missed our pass mark (0.2 eV and 25%, with differences under 50% off and 85% right in sign). Trends between faces are barely tested. No measured case had a halogen, a precursor or a large ligand, or was on Mo or a compound."], "members": [{"member": "C49-TiSi₂(021)", "rev-vdW-DF2": 0.12, "r²SCAN+rVV10": 0.1, "optB88-vdW": 0.2, "RPBE": 0.2}, {"member": "C54-TiSi₂(111)", "rev-vdW-DF2": 0.47, "r²SCAN+rVV10": 0.57, "optB88-vdW": 0.51, "RPBE": 0.38}, {"member": "C54-TiSi₂(131)", "rev-vdW-DF2": -0.44, "r²SCAN+rVV10": -0.36, "optB88-vdW": -0.46, "RPBE": -0.53}, {"member": "CoSi(100)", "rev-vdW-DF2": 0.52, "r²SCAN+rVV10": 0.57, "optB88-vdW": 0.56, "RPBE": 0.53}, {"member": "CoSi₂(110)", "rev-vdW-DF2": 0.4, "r²SCAN+rVV10": 0.41, "optB88-vdW": 0.41, "RPBE": 0.44}, {"member": "CoSi₂(111)", "rev-vdW-DF2": 0.54, "r²SCAN+rVV10": 0.5, "optB88-vdW": 0.57, "RPBE": 0.52}, {"member": "CsCl-type RuSi(110)", "rev-vdW-DF2": 0.6, "r²SCAN+rVV10": 0.76, "optB88-vdW": 0.55, "RPBE": 0.62}, {"member": "HfSi(210)", "rev-vdW-DF2": 0.0, "r²SCAN+rVV10": 0.08, "optB88-vdW": 0.0, "RPBE": -0.1}, {"member": "Ir(100)", "rev-vdW-DF2": 0.75, "r²SCAN+rVV10": 0.69, "optB88-vdW": 0.8, "RPBE": 0.89}, {"member": "Ir(111)", "rev-vdW-DF2": 1.13, "r²SCAN+rVV10": 1.14, "optB88-vdW": 1.2, "RPBE": 1.2}, {"member": "Ir(211)", "rev-vdW-DF2": 0.42, "r²SCAN+rVV10": 0.38, "optB88-vdW": 0.47, "RPBE": 0.51}, {"member": "IrSi(011)", "rev-vdW-DF2": -0.47, "r²SCAN+rVV10": -0.55, "optB88-vdW": -0.4, "RPBE": -0.51}, {"member": "MnP-type RhSi(011)", "rev-vdW-DF2": -0.37, "r²SCAN+rVV10": -0.34, "optB88-vdW": -0.34, "RPBE": -0.42}, {"member": "Mo(110)", "rev-vdW-DF2": 0.26, "r²SCAN+rVV10": 0.25, "optB88-vdW": 0.28, "RPBE": 0.32}, {"member": "Mo(111)", "rev-vdW-DF2": 0.0, "r²SCAN+rVV10": 0.15, "optB88-vdW": -0.01, "RPBE": -0.16}, {"member": "Mo(321)", "r²SCAN+rVV10": -0.7, "optB88-vdW": -0.62, "RPBE": -0.74}, {"member": "Mo₃Si(110)", "rev-vdW-DF2": 0.35, "r²SCAN+rVV10": 0.41, "optB88-vdW": 0.4, "RPBE": 0.32}, {"member": "Mo₅Si₃(110)", "rev-vdW-DF2": 0.21, "r²SCAN+rVV10": 0.3, "optB88-vdW": 0.24, "RPBE": 0.12}, {"member": "NbSi₂(10-12)", "rev-vdW-DF2": 0.26, "r²SCAN+rVV10": 0.26, "optB88-vdW": 0.29, "RPBE": 0.35}, {"member": "NiSi(010)", "rev-vdW-DF2": -0.31, "r²SCAN+rVV10": -0.42, "optB88-vdW": -0.27, "RPBE": -0.25}, {"member": "NiSi(111)", "rev-vdW-DF2": -0.27, "r²SCAN+rVV10": -0.34, "optB88-vdW": -0.24, "RPBE": -0.23}, {"member": "NiSi₂(111)", "rev-vdW-DF2": 0.36, "r²SCAN+rVV10": 0.45, "optB88-vdW": 0.37, "RPBE": 0.35}, {"member": "Pt(111)", "rev-vdW-DF2": 1.52, "r²SCAN+rVV10": 1.5, "optB88-vdW": 1.6, "RPBE": 1.6}, {"member": "PtSi(011)", "rev-vdW-DF2": -0.14, "r²SCAN+rVV10": -0.11, "optB88-vdW": -0.09, "RPBE": -0.01}, {"member": "Rh(100)", "rev-vdW-DF2": 0.69, "r²SCAN+rVV10": 0.65, "optB88-vdW": 0.73, "RPBE": 0.81}, {"member": "Rh(111)", "rev-vdW-DF2": 1.01, "r²SCAN+rVV10": 0.95, "optB88-vdW": 1.07, "RPBE": 1.19}, {"member": "Rh(211)", "rev-vdW-DF2": 0.36, "r²SCAN+rVV10": 0.31, "optB88-vdW": 0.47, "RPBE": 0.48}, {"member": "Ru(0001)", "rev-vdW-DF2": 0.71, "r²SCAN+rVV10": 0.77, "optB88-vdW": 0.75, "RPBE": 0.73}, {"member": "TaSi₂(10-12)", "rev-vdW-DF2": 0.42, "r²SCAN+rVV10": 0.5, "optB88-vdW": 0.43, "RPBE": 0.38}, {"member": "Ti₅Si₃(0001)", "note": "SiF3* has no spin in r²SCAN+rVV10, which would make the slab a stronger magnet. Its energy includes rev-vdW-DF2's change with spin less the clean slab's, of -0.02 eV. SiF3* had the program's warning on its electronic state: unconfirmed state. F* has no spin in r²SCAN+rVV10, which would make the slab a stronger magnet. Its energy includes rev-vdW-DF2's change with spin less the clean slab's, of -0.04 eV. F* had the program's warning on its electronic state: changed order, unconfirmed state. SiF2* has no spin in r²SCAN+rVV10, which would make the slab a stronger magnet. Its energy includes rev-vdW-DF2's change with spin less the clean slab's, of -0.01 eV. SiF2* had the program's warning on its electronic state: unconfirmed state.", "rev-vdW-DF2": -0.9, "r²SCAN+rVV10": -0.85, "optB88-vdW": -0.89, "RPBE": -0.55}, {"member": "W(110)", "rev-vdW-DF2": 0.26, "r²SCAN+rVV10": 0.28, "optB88-vdW": 0.31, "RPBE": 0.3}, {"member": "ZrSi₂(021)", "rev-vdW-DF2": 0.05, "r²SCAN+rVV10": 0.04, "optB88-vdW": 0.12, "RPBE": 0.03}, {"member": "hexagonal MoSi₂(10-11)", "rev-vdW-DF2": -0.04, "r²SCAN+rVV10": -0.03, "optB88-vdW": -0.05, "RPBE": -0.05}, {"member": "tetragonal MoSi₂(110)", "rev-vdW-DF2": 0.62, "r²SCAN+rVV10": 0.75, "optB88-vdW": 0.65, "RPBE": 0.69}, {"member": "tetragonal MoSi₂(112)", "rev-vdW-DF2": 0.02, "r²SCAN+rVV10": -0.03, "optB88-vdW": 0.07, "RPBE": 0.19}, {"member": "tetragonal WSi₂(112)", "rev-vdW-DF2": -0.06, "r²SCAN+rVV10": -0.14, "optB88-vdW": -0.01, "RPBE": 0.12}, {"member": "δ-Ni₂Si(100)", "rev-vdW-DF2": 0.6, "r²SCAN+rVV10": 0.68, "optB88-vdW": 0.64, "RPBE": 0.64}]}, {"quantity": "the barrier, as the rise from the reactants to the highest of them, the top and the products, in eV", "methods_and_checks": ["Plane-wave PAW DFT. rev-vdW-DF2 made the structures and vibrations, from starts that learned potentials proposed, and r²SCAN+rVV10, optB88-vdW and RPBE are single points on those structures. optB88-vdW is close kin to rev-vdW-DF2, so their agreement shows little, and RPBE has no dispersion, so it binds large fragments too weakly. A star marks what is adsorbed. Each fragment is alone in its cell on a clean face, where a film that grows is crowded and rough. Energies are electronic, with no zero-point energy unless they say so. Against 15 barriers of small molecules on Ru, Rh, Ir and NiAl, derived from measurements (three are those of functionals that match molecular beams, one of them RPBE), the mean absolute error was 0.41 eV (46% of the mean size) in rev-vdW-DF2, 0.50 (55%) in r²SCAN+rVV10, 0.35 (39%) in optB88-vdW and 0.16 (18%) in RPBE. On average rev-vdW-DF2 put the 7 from the gas 0.56 eV (77%) too low, the 5 splittings on the surface 0.29 eV (31%) too low and the 3 recombinations 0.28 eV (22%) too high. In rev-vdW-DF2, 29 differences between them of over 0.2 eV (0.87 on average) were 58% off, and 86% had the right sign. So rev-vdW-DF2 missed our pass mark (0.2 eV and 25%, with differences under 50% off and 85% right in sign). RPBE met it. Trends between faces are barely tested. No measured case had a halogen, a precursor or a large ligand, or was on Mo or a silicide."], "members": [{"member": "C49-TiSi₂(021)", "rev-vdW-DF2": 0.72, "r²SCAN+rVV10": 0.88, "optB88-vdW": 0.79, "RPBE": 0.79}, {"member": "C54-TiSi₂(111)", "rev-vdW-DF2": 0.47, "r²SCAN+rVV10": 0.57, "optB88-vdW": 0.51, "RPBE": 0.4}, {"member": "C54-TiSi₂(131)", "rev-vdW-DF2": 0.12, "r²SCAN+rVV10": 0.19, "optB88-vdW": 0.12, "RPBE": 0.1}, {"member": "CoSi(100)", "r²SCAN+rVV10": 0.69, "optB88-vdW": 0.7, "RPBE": 0.8}, {"member": "CoSi₂(110)", "rev-vdW-DF2": 0.5, "r²SCAN+rVV10": 0.54, "optB88-vdW": 0.52, "RPBE": 0.56}, {"member": "CoSi₂(111)", "rev-vdW-DF2": 0.67, "r²SCAN+rVV10": 0.67, "optB88-vdW": 0.7, "RPBE": 0.7}, {"member": "CsCl-type RuSi(110)", "rev-vdW-DF2": 0.88, "r²SCAN+rVV10": 1.06, "optB88-vdW": 0.81, "RPBE": 0.9}, {"member": "HfSi(210)", "rev-vdW-DF2": 0.27, "r²SCAN+rVV10": 0.38, "optB88-vdW": 0.26, "RPBE": 0.25}, {"member": "Ir(100)", "rev-vdW-DF2": 1.23, "r²SCAN+rVV10": 1.29, "optB88-vdW": 1.29, "RPBE": 1.36}, {"member": "Ir(111)", "rev-vdW-DF2": 1.54, "r²SCAN+rVV10": 1.61, "optB88-vdW": 1.61, "RPBE": 1.69}, {"member": "Ir(211)", "r²SCAN+rVV10": 0.97, "optB88-vdW": 1.06, "RPBE": 1.26}, {"member": "IrSi(011)", "rev-vdW-DF2": 0.18, "r²SCAN+rVV10": 0.16, "optB88-vdW": 0.25, "RPBE": 0.26}, {"member": "MnP-type RhSi(011)", "rev-vdW-DF2": 0.11, "r²SCAN+rVV10": 0.16, "optB88-vdW": 0.16, "RPBE": 0.18}, {"member": "Mo(110)", "rev-vdW-DF2": 0.57, "r²SCAN+rVV10": 0.63, "optB88-vdW": 0.57}, {"member": "Mo(111)", "rev-vdW-DF2": 0.51, "r²SCAN+rVV10": 0.62, "optB88-vdW": 0.52, "RPBE": 0.41}, {"member": "Mo(321)", "rev-vdW-DF2": 0.23, "r²SCAN+rVV10": 0.27, "optB88-vdW": 0.23, "RPBE": 0.19}, {"member": "Mo₃Si(110)", "rev-vdW-DF2": 0.44, "r²SCAN+rVV10": 0.52, "optB88-vdW": 0.48, "RPBE": 0.49}, {"member": "Mo₅Si₃(110)", "rev-vdW-DF2": 0.57, "r²SCAN+rVV10": 0.65, "optB88-vdW": 0.62, "RPBE": 0.51}, {"member": "NbSi₂(10-12)", "rev-vdW-DF2": 0.26, "r²SCAN+rVV10": 0.26, "optB88-vdW": 0.29, "RPBE": 0.35}, {"member": "NiSi(010)", "rev-vdW-DF2": 0.36, "r²SCAN+rVV10": 0.43, "optB88-vdW": 0.41, "RPBE": 0.48}, {"member": "NiSi(111)", "rev-vdW-DF2": 0.63, "r²SCAN+rVV10": 0.62, "optB88-vdW": 0.71, "RPBE": 0.85}, {"member": "NiSi₂(111)", "r²SCAN+rVV10": 1.07, "optB88-vdW": 1.07, "RPBE": 1.18}, {"member": "Pt(111)", "rev-vdW-DF2": 1.73, "r²SCAN+rVV10": 1.76, "optB88-vdW": 1.8, "RPBE": 1.87}, {"member": "PtSi(011)", "rev-vdW-DF2": 0.64, "r²SCAN+rVV10": 0.74, "optB88-vdW": 0.68, "RPBE": 0.92}, {"member": "Rh(100)", "rev-vdW-DF2": 1.13, "r²SCAN+rVV10": 1.13, "optB88-vdW": 1.16, "RPBE": 1.29}, {"member": "Rh(111)", "rev-vdW-DF2": 1.33, "r²SCAN+rVV10": 1.32, "optB88-vdW": 1.39, "RPBE": 1.49}, {"member": "Rh(211)", "rev-vdW-DF2": 0.76, "r²SCAN+rVV10": 0.72, "optB88-vdW": 0.84, "RPBE": 0.98}, {"member": "Ru(0001)", "rev-vdW-DF2": 1.09, "r²SCAN+rVV10": 1.16, "optB88-vdW": 1.12, "RPBE": 1.11}, {"member": "TaSi₂(10-12)", "note": "The minimum just after the top lies 0.20 eV below the products apart, so the way back from there is that much higher.", "rev-vdW-DF2": 0.42, "r²SCAN+rVV10": 0.5, "optB88-vdW": 0.43, "RPBE": 0.38}, {"member": "Ti₅Si₃(0001)", "note": "SiF3* has no spin in r²SCAN+rVV10, which would make the slab a stronger magnet. Its energy includes rev-vdW-DF2's change with spin less the clean slab's, of -0.02 eV. SiF3* had the program's warning on its electronic state: unconfirmed state. F* has no spin in r²SCAN+rVV10, which would make the slab a stronger magnet. Its energy includes rev-vdW-DF2's change with spin less the clean slab's, of -0.04 eV. F* had the program's warning on its electronic state: changed order, unconfirmed state. SiF2* has no spin in r²SCAN+rVV10, which would make the slab a stronger magnet. Its energy includes rev-vdW-DF2's change with spin less the clean slab's, of -0.01 eV. SiF2* had the program's warning on its electronic state: unconfirmed state. The top has no spin in r²SCAN+rVV10, which would make the slab a stronger magnet. Its energy includes rev-vdW-DF2's change with spin less the clean slab's, of -0.03 eV. The top had the program's warning on its electronic state: unconfirmed state.", "r²SCAN+rVV10": 1.27, "optB88-vdW": 0.95}, {"member": "W(110)", "rev-vdW-DF2": 0.6, "optB88-vdW": 0.62, "RPBE": 0.6}, {"member": "ZrSi₂(021)", "rev-vdW-DF2": 1.04, "r²SCAN+rVV10": 1.27, "optB88-vdW": 1.06, "RPBE": 1.08}, {"member": "hexagonal MoSi₂(10-11)", "rev-vdW-DF2": 0.06, "r²SCAN+rVV10": 0.04, "optB88-vdW": 0.08, "RPBE": 0.11}, {"member": "tetragonal MoSi₂(110)", "rev-vdW-DF2": 0.7, "r²SCAN+rVV10": 0.8, "optB88-vdW": 0.73, "RPBE": 0.82}, {"member": "tetragonal MoSi₂(112)", "rev-vdW-DF2": 0.39, "r²SCAN+rVV10": 0.42, "optB88-vdW": 0.48, "RPBE": 0.65}, {"member": "tetragonal WSi₂(112)", "note": "On a rigid slab the saddle has no imaginary mode, so its lowest one is left out of the rates.", "rev-vdW-DF2": 0.39, "r²SCAN+rVV10": 0.38, "optB88-vdW": 0.46, "RPBE": 0.68}, {"member": "δ-Ni₂Si(100)", "rev-vdW-DF2": 0.91, "r²SCAN+rVV10": 1.05, "optB88-vdW": 0.95, "RPBE": 0.98}]}]}